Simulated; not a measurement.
{"formula": "Ba(O2)F3", "space_group": "P-1", "property": "magnetic ground state among collinear orders", "method": {"name": "r²SCAN+rVV10", "program": "dft", "known_error": "On insulators without a U in our tests, it told rightly whether a magnet has a net moment or is an antiferromagnet in 124 of 135, missed measured ordered moments by 0.4 μB on average, and gave an order to 9 of 22 that really have none. Its competing phases and elements may have used any of our builds. Put on one zero, their energies agreed within 0.13 meV per atom in nine of ten, but about one magnetic run in fifty ended in another state."}, "notes": ["The moments are spins alone, and a site's is that within a sphere whose radius is about 0.4 of its atom's shortest bond.", "A label such as O1 counts that element's sites, in the structure's order.", "Where the moments lie on non-metals, the gap in r²SCAN+rVV10 can be far narrower than a hybrid functional's."], "caution": "Some of these results are doubtful; see the notes after them.", "values": {"magnetic_order": "antiferromagnetic", "kind_of_order_is_decided_in_this_method": true, "net_moment_μB_per_formula_unit": 0.0, "site_moments_μB": {"O1": [0.34, -0.34], "O2": [0.29, -0.29], "F3": [0.13, -0.13]}, "list_of_orders": [{"order": "the ground state's order (spins opposed in all of the O1–O2 pairs at 3.43 Å, none of the O1–O1 pairs at 3.53 Å, none at 3.55 Å and none of the O2–O2 pairs at 5.85 Å)", "energy_meV_per_magnetic_atom": -1.3}, {"order": "spins opposed in all of the O1–O2 pairs at 3.43 Å, none of the O1–O1 pairs at 3.53 Å, none at 3.55 Å and all of the O2–O2 pairs at 5.85 Å", "energy_meV_per_magnetic_atom": -1.3}, {"order": "spins opposed in all of the O1–O2 pairs at 3.43 Å, all of the O1–O1 pairs at 3.53 Å, all at 3.55 Å and all of the O2–O2 pairs at 5.85 Å", "energy_meV_per_magnetic_atom": -1.3}, {"order": "parallel spins", "energy_meV_per_magnetic_atom": 0}]}, "structure": {"cell": {"a": 4.084, "b": 6.411, "c": 7.7, "alpha": 89.3, "beta": 97.71, "gamma": 90.39}, "sites": [["Ba", "2i", 0.2233, 0.2492, 0.3898], ["O", "2i", 0.1256, 0.2523, 0.9365], ["O", "2i", 0.287, 0.302, 0.8294], ["F", "2i", 0.2298, 0.6477, 0.4196], ["F", "2i", 0.2982, 0.0037, 0.6754], ["F", "2i", 0.3312, 0.5888, 0.828]], "relaxed_in": "r²SCAN+rVV10", "starting_structure": "a calculated one from the Alexandria database"}, "ground_state": {"method": "r²SCAN+rVV10", "program": "dft", "energy_above_hull_meV_per_atom": 60}, "notes_on_the_results": {"notes": ["By their coarse meshes of k-points, the list's energies can be several meV off.", "Spins are parallel out to 1.16 Å, and opposed in all of the O1–O2 pairs at 3.43 Å and in none of the O1–O1 pairs at 3.53 Å. The spins form alternating (102) layers, 2.6 Å apart.", "This is the lowest state found from 24 collinear starts. The list's distances and energies, per O, are from rougher runs with fewer k-points, on the structure relaxed from parallel spins. With the two compared states relaxed and with the full k-points, this state lies 1.3 meV per O below parallel spins. The list leaves out further states, from −1.3 up."]}}